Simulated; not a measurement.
{"formula": "VNi3Al2", "space_group": "P4/mmm", "property": "electric field gradients and quadrupole couplings", "method": {"name": "r²SCAN", "program": "our DFT code", "known_error": "In our tests on 74 crystals, none a known magnet or with a U, 83 quadrupole couplings lay typically 10% from the measured ones, but small ones can be far off, and in four salts with nearly degenerate d orbitals Fe's Mössbauer splittings were mostly 1.6 to 3 times too large."}, "notes": ["The gradients are for atoms at rest. Vzz is the tensor's principal value of largest size. A coupling is the size of eQVzz/h, for the isotope's tabulated quadrupole moment Q (Stone, IAEA, INDC(NDS)-0833, 2021). A site's number counts its element's sites in the structure's order.", "The gradients are those of the magnetic state, whose order, uneven filling of the orbitals or slight distortion can give a site a gradient or an asymmetry that the structure's symmetry forbids. Where it makes a site's atoms differ, the largest is given. An NQR line leaves out the hyperfine field of that order, which would split it.", "The remaining notes are on the crystal's structure and ground state.", "r²SCAN can give a metal moments that are too large, or that the real one lacks, and can choose the wrong order."], "caution": "Some of these results are doubtful; see the notes after them.", "structure": {"cell": {"a": 2.787, "c": 9.198}, "sites": [["V", "1a", 0, 0, 0], ["Ni", "1d", 0.5, 0.5, 0.5], ["Ni", "2h", 0.5, 0.5, 0.1775], ["Al", "2g", 0, 0, 0.3376]], "relaxed_in": "r²SCAN", "starting_structure": "a calculated one from the Alexandria database"}, "values": {"sites": {"V": {"Vzz_1e21_V_per_m2": 0.23, "asymmetry": 0.0, "isotope": "51V", "quadrupole_coupling_size_MHz": 0.288, "highest_NQR_line_MHz": 0.062}, "Ni1": {"Vzz_1e21_V_per_m2": 0.48, "asymmetry": 0.0, "isotope": "61Ni", "quadrupole_coupling_size_MHz": 1.88, "highest_NQR_line_MHz": 0.938}, "Ni2": {"Vzz_1e21_V_per_m2": -2.26, "asymmetry": 0.0, "isotope": "61Ni", "quadrupole_coupling_size_MHz": 8.87, "highest_NQR_line_MHz": 4.43}, "Al": {"Vzz_1e21_V_per_m2": -0.02}}}, "ground_state": {"method": "r²SCAN", "program": "our DFT code", "energy_above_hull_meV_per_atom": 32, "magnetic_order": "antiferromagnetic", "kind_of_order_is_decided_in_this_method": false}, "notes_on_the_results": {"notes": ["By Löwdin's projections, Al's p orbital along the axis of Vzz holds 0.91 electrons, and the two across it 0.83 each on average. These counts move charge from anions to cations, so they compare only between sites with like neighbours, and to about 0.03 electron. In our tests an imbalance of under 0.2 electron followed the gradient poorly.", "The gradient at Ni1 and Ni2 is less sure than the known error says. In our repeats of gradients over 0.3 × 10²¹ V/m² that passed our other checks, our DFT code's and VASP's sizes differed by over a quarter at 17 of 48 sites of Ni and 12 of 44 of Ir, against 4% of all others.", "At V, Ni1 and Ni2, a coarser mesh of k-points may change the gradient by up to a quarter, or by 0.04 × 10²¹ V/m² where it is small.", "At Al the asymmetry comes out as 0.00, with Vzz along c, and 27Al's coupling and highest NQR line as 0.061 and 0.018 MHz. Only Vzz is given as a value, and it shows only that the gradient is near zero, since in a metal so small a one may be mostly the k-mesh's noise.", "The remaining notes are on the crystal's structure and ground state.", "The magnetic order is undecided, since the lowest states are too close to rank with confidence."]}, "run_times": {"this_property": ["Our DFT code, r²SCAN single point with electric field gradients, 2 runs (12 atoms, spin-polarised): 29 s (676 k-points) and 77 s (1,296 k-points) on 16 vCPUs (AMD EPYC).", "Our DFT code, r²SCAN single point (12 atoms, 648 k-points, spin-polarised): 44 s on 16 vCPUs (AMD EPYC).", "Together these used 40 vCPU-minutes."]}}